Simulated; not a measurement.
{"formula": "Ca3Ga4O9", "space_group": "Cmm2", "property": "Seebeck coefficient against doping and temperature", "of": {"carriers": "holes"}, "method": {"name": "Boltzmann equation at a constant relaxation time, on HSE06's bands with spin–orbit coupling, as our own script fitted them to its levels and r²SCAN's", "program": "The DFT code and BoltzTraP2 26.3.1", "known_error": "In our only tests with gaps over 1 eV in r²SCAN, on three oxides and TiCoSb, whose gaps reach 2.2 eV, it fell short of all 14 measured coefficients, typically by a third. Our checks add no k-points between the lines that a note describes, so a value can occasionally be off by several times what they show, above all where many bands cross near an edge, as in a supercell."}, "notes": ["Each mass is that of one parabolic band with as many holes and the same conductivity or Seebeck coefficient.", "While one sign of carrier conducts, the coefficient depends on how the relaxation time changes with energy, and not on its length. The second set of values has scattering in proportion to the density of states, which in doped crystals missed measurements by more, nearly always falling short, and sometimes had the wrong sign.", "Doping only moves the Fermi level in the static crystal's bands, which is crude at 10²¹ per cm³. Phonon drag and polarons are left out, and whether the crystal can be so doped or so heated isn't calculated.", "The remaining notes are on the crystal's structure and ground state.", "The gap in r²SCAN is typically 20 to 30% too narrow, by our tests."], "caution": "Some of these results are doubtful; see the notes after them.", "values": {"net_doping_per_cm3": [1e+18, 1e+19, 1e+20, 1e+21], "seebeck_coefficient_microvolt_per_K": {"300 K": [650, 452, 253, 53], "600 K": [725, 526, 329, 138], "900 K": [780, 581, 384, 192]}, "seebeck_coefficient_with_scattering_by_density_of_states_microvolt_per_K": {"300 K": [616, 418, 221, 22], "600 K": [691, 492, 294, 97], "900 K": [742, 544, 346, 152]}, "seebeck_coefficient_by_axis_microvolt_per_K": {"a": {"300 K": [640, 441, 242, 30], "600 K": [702, 504, 305, 107], "900 K": [752, 554, 356, 161]}, "b": {"300 K": [645, 447, 255, 140], "600 K": [799, 601, 405, 228], "900 K": [860, 662, 464, 272]}, "c": {"300 K": [696, 498, 300, 109], "600 K": [774, 576, 378, 187], "900 K": [818, 620, 422, 227]}}, "conductivity_over_relaxation_time_1e18_per_ohm_m_s": {"300 K": [0.0053, 0.052, 0.5, 2.9], "600 K": [0.0024, 0.023, 0.23, 1.7], "900 K": [0.0014, 0.014, 0.14, 1.2]}, "conductivity_over_relaxation_time_by_axis_1e18_per_ohm_m_s": {"a": {"300 K": [0.013, 0.12, 1.2, 6.2], "600 K": [0.0049, 0.049, 0.47, 3.2], "900 K": [0.0027, 0.027, 0.26, 2.1]}, "b": {"300 K": [0.00044, 0.0043, 0.04, 0.23], "600 K": [0.00027, 0.0027, 0.027, 0.24], "900 K": [0.00024, 0.0024, 0.024, 0.23]}, "c": {"300 K": [0.0028, 0.028, 0.28, 2.3], "600 K": [0.0019, 0.019, 0.18, 1.6], "900 K": [0.0014, 0.014, 0.14, 1.3]}}, "fermi_level_below_the_valence_band_top_eV": {"300 K": [-0.15, -0.09, -0.03, 0.05], "600 K": [-0.36, -0.24, -0.12, 0.01], "900 K": [-0.59, -0.41, -0.23, -0.04]}, "conductivity_mass_in_electron_masses": {"300 K": [5.4, 5.4, 5.7, 9.8], "600 K": [12, 12, 12, 17], "900 K": [20, 20, 20, 24]}, "seebeck_mass_in_electron_masses": {"300 K": [3.4, 3.4, 3.2, 1.8], "600 K": [3.0, 3.0, 3.0, 2.7], "900 K": [3.1, 3.1, 3.0, 3.0]}, "highest_power_factor_over_relaxation_time_1e10_W_per_m_K2_s": {"300 K": 3.5, "600 K": 3.7, "900 K": 4.4}, "doping_at_that_power_factor_per_cm3": {"300 K": 2e+20, "600 K": 5e+20, "900 K": 1e+21}, "seebeck_coefficient_at_that_power_factor_microvolt_per_K": {"300 K": 197, "600 K": 196, "900 K": 192}, "gap_of_these_bands_eV": 4.43}, "structure": {"cell": {"a": 14.346, "b": 16.776, "c": 5.309}, "sites": [["Ca", "2a", 0, 0, 0], ["Ca", "4d", 0.2401, 0, 0.0519], ["Ca", "4e", 0, 0.4022, 0.0957], ["Ca", "8f", 0.1295, 0.2097, 0.0381], ["Ga", "4d", 0.3878, 0, 0.6121], ["Ga", "4e", 0, 0.2624, 0.532], ["Ga", "8f", 0.1088, 0.0941, 0.5148], ["Ga", "8f", 0.2005, 0.3346, 0.5649], ["O", "2b", 0, 0.5, 0.7802], ["O", "4c", 0.25, 0.25, 0.761], ["O", "4d", 0.1021, 0, 0.343], ["O", "4d", 0.3914, 0, 0.2728], ["O", "4e", 0, 0.1543, 0.4038], ["O", "4e", 0, 0.2718, 0.869], ["O", "8f", 0.1006, 0.3048, 0.3645], ["O", "8f", 0.1133, 0.0899, 0.8505], ["O", "8f", 0.1697, 0.4149, 0.7782], ["O", "8f", 0.207, 0.1393, 0.3412]], "relaxed_in": "r²SCAN", "starting_structure": "a measured one from the Crystallography Open Database"}, "ground_state": {"method": "r²SCAN", "program": "dft", "energy_above_hull_meV_per_atom": 0, "magnetic_order": "none"}, "notes_on_the_results": {"notes": ["The holes are so heavy that they may hop rather than move in bands, which the calculation assumes.", "The bands are r²SCAN's, corrected by a fit to HSE06's own levels at 35 k-points. Near the edges the fit misses a point that is left out of it by about 3 meV, on average.", "The bands have a gap of 4.43 eV, against a gap of 3.37 eV in r²SCAN with spin–orbit coupling.", "Within 0.3 eV of their top, the valence bands have maxima at Γ (one valley), at the zone-boundary point k = (0, 1, 0.5) (one valley, 0.12 eV lower), at the zone-boundary point k = (0, 0, 0.5) (one valley, 0.14 eV lower), at the zone-boundary point k = (0, 0, 0.5) (one valley, 0.21 eV lower) and further off at other points. Here k is in the reciprocal axes of the conventional cell. Valleys with a barrier of under 15 meV between them count as one. Where two bands cross, the interpolation can make the crossing look like a valley.", "The sums count the calculated bands' states within 1.2 eV of the band edges, with BoltzTraP2's limit on the Fermi function's argument (fd._FD_XMAX) set to 60. For the second set, our script finds the mean squared velocity at each energy in bins of 0.005 meV, on up to eight randomly shifted k-meshes.", "BoltzTraP2 interpolated the bands from 239 k-points that symmetry leaves distinct, and misses further points near the edges by about 1 meV. The crystal's lattice planes lie up to 10.9 Å apart, so each k-point near a band edge was put on a line of 12 across the zone, at right angles to those planes. As a check, the sums were repeated with lines of half as many, with other random shifts. That changes the given tables of Seebeck coefficients and conductivities by 4% or less, with a coefficient's size taken as at least 86 μV/K and at most 500.", "The values without an axis are for grains of all orientations side by side. It can conduct under 5% as well along b as it does at best, so the coefficient there is of little use.", "The highest power factor is sought among the dopings of 10¹⁷ to 10²¹ per cm³ that give the coefficient the carriers' own sign, and leave the Fermi level within 0.5 eV of the gap. At 900 K it is still rising at one of those limits."]}, "run_times": {"this_property": ["r²SCAN+SOC single point with band energies, 5 runs (48 atoms, 16 k-points): from 73 s (bands at 5 k-points) to 3.4 min (bands at 30 k-points) on 16 vCPUs (AMD EPYC), summing to 12 min.", "Gaussian-process model of a hybrid's correction to the bands, 3 runs: 1 to 2 s each on 4 vCPUs (Intel Xeon), summing to 5 s.", "HSE06+SOC single point with band energies, 5 runs (48 atoms, 8 k-points, bands at 6 k-points, light settings): 15 to 24 min each on 8 vCPUs (AMD EPYC), summing to 1.7 h.", "r²SCAN+SOC single point with band energies, 5 runs (48 atoms, 16 k-points): from 3.4 min (bands at 34 k-points) to 11 min (bands at 35 k-points) on 16 vCPUs (Intel Xeon), summing to 35 min.", "BoltzTraP2, band interpolation and Boltzmann transport, 2 runs (48 atoms, 54 bands): 42 s (170 irreducible k-points) and 49 s (239 irreducible k-points) on 4 vCPUs (Intel Xeon).", "BoltzTraP2, band interpolation and search for valleys (48 atoms, 54 bands, 74 irreducible k-points): 3 s on 4 vCPUs (Intel Xeon).", "Together these used 26 vCPU-hours."]}}